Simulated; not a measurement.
{"formula": "Ag5Fe2F12", "space_group": "C2/m", "property": "band gap and magnetic moments under pressure", "method": {"name": "r²SCAN+U (U = 2.5 eV on Fe), from cells of slightly less and more volume with the shape and atoms relaxed, at 0 K", "program": "dft", "known_error": "In our tests of r²SCAN on nine mostly stiff crystals without moments, the gap's dE/d ln V was on average 1.0 eV from the measured one and its dE/dP 7 meV per GPa, though a soft crystal's error per GPa can be many times that, and those tests say nothing of a magnet's slopes."}, "notes": ["The remaining notes are on the crystal's structure and ground state.", "r²SCAN+U can choose the wrong magnetic order, or give one to a crystal that really has none."], "caution": "Some of these results are doubtful; see the notes after them.", "values": {"gap_slope_with_pressure_meV_per_GPa": -14.5, "gap_slope_with_log_volume_eV": 0.74, "least_direct_gap_slope_with_log_volume_eV": 0.45, "log_moment_slope_with_log_volume": 0.08, "hydrostatic_bulk_modulus_GPa": 51.1}, "structure": {"cell": {"a": 12.744, "b": 6.133, "c": 7.426, "beta": 108.82}, "sites": [["Ag", "2a", 0, 0, 0], ["Ag", "4i", 0.2891, 0, 0.0987], ["Ag", "4i", 0.3011, 0, 0.6925], ["Fe", "4h", 0, 0.2512, 0.5], ["F", "4i", 0.0042, 0, 0.669], ["F", "4i", 0.4966, 0, 0.3227], ["F", "8j", 0.1317, 0.2344, 0.0583], ["F", "8j", 0.1553, 0.2645, 0.5774]], "relaxed_in": "r²SCAN+U (U = 2.5 eV on Fe)", "starting_structure": "a calculated one from the Alexandria database"}, "ground_state": {"method": "r²SCAN+U", "program": "dft", "energy_above_hull_meV_per_atom": 52, "band_gap_eV": 0.61, "magnetic_order": "antiferromagnetic"}, "notes_on_the_results": {"notes": ["With 2% less and more volume (steps of 0.02 in ln V), and the shape and atoms relaxed, in the same magnetic order, the pressure changes by +1.10 and −0.95 GPa, which is a bulk modulus of 51.1 GPa. Each 1% of volume changes a by 0.02%, b by 0.13% and c by 0.70%, and the angles too.", "The r²SCAN+U gap changes by −13 meV when squeezed and by +16 meV when stretched, so dE/d ln V is 0.74 eV and dE/dP is −14.5 meV per GPa.", "The least direct gap changes by −7 meV when squeezed and by +11 meV when stretched, so its dE/d ln V is 0.45 eV and its dE/dP is −8.9 meV per GPa.", "The integral of the spin density's size, which is 0.57 μB per atom, changes by −0.17% when squeezed and by +0.16% when stretched, so d ln m/d ln V is 0.08.", "A slope of under 1 eV in the volume is within the method's error, so even its sign is unsure.", "The remaining notes are on the crystal's structure and ground state.", "The crystal has moments on Ag, which has no U, and in our tests on such compounds the gap in r²SCAN+U was typically a third of HSE06's."]}, "run_times": {"this_property": ["r²SCAN+U relaxation in a fixed cell, 11 runs (38 atoms, 80 k-points, spin-polarised): from 81 s (4 steps) to 3.9 min (5 steps) on 16 vCPUs, summing to 26 min.", "r²SCAN+U single point with band energies, 3 runs (38 atoms, 80 k-points, bands at 66 k-points, spin-polarised): 55 s to 2.8 min each on 16 vCPUs, summing to 4.7 min.", "Together these used 8.2 vCPU-hours."]}}